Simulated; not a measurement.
{"formula": "NaAu(IO3)4", "space_group": "P1", "property": "band gap under pressure", "method": {"name": "r²SCAN, from cells of slightly less and more volume with the shape and atoms relaxed, at 0 K", "program": "dft", "known_error": "In our tests of r²SCAN on nine mostly stiff crystals without moments, the gap's dE/d ln V was on average 1.0 eV from the measured one and its dE/dP 7 meV per GPa, though a soft crystal's error per GPa can be many times that."}, "notes": ["The slopes leave out spin–orbit coupling, which can change them.", "The remaining notes are on the crystal's structure and ground state.", "A real form can lie above another if it is made at high pressure or temperature. DFT can also misrank two forms, as r²SCAN puts rutile above anatase, and hcp Co above bcc.", "In our tests on compounds of Rh, Ir, Pd, Pt or Au with oxygen or a halogen, the gap in r²SCAN was typically 30 to 50% narrower than HSE06's, which may itself be too wide."], "caution": "Some of these results are doubtful; see the notes after them.", "values": {"gap_slope_with_pressure_meV_per_GPa": -3.8, "gap_slope_with_log_volume_eV": 0.08, "least_direct_gap_slope_with_log_volume_eV": -0.17, "hydrostatic_bulk_modulus_GPa": 21.0}, "structure": {"cell": {"a": 5.56, "b": 7.022, "c": 8.223, "alpha": 106.17, "beta": 95.71, "gamma": 110.17}, "sites": [["Na", "1a", -0.0083, -0.007, 0.0094], ["Au", "1a", 0.2297, 0.0044, 0.464], ["I", "1a", 0.3263, 0.6311, 0.1607], ["I", "1a", 0.331, 0.7065, 0.6967], ["I", "1a", 0.6397, 0.3518, 0.8476], ["I", "1a", 0.708, 0.3058, 0.3309], ["O", "1a", 0.0369, 0.382, 0.0881], ["O", "1a", 0.089, 0.7833, 0.5749], ["O", "1a", 0.1112, 0.7863, 0.2296], ["O", "1a", 0.1803, 0.7228, 0.8811], ["O", "1a", 0.3134, 0.233, 0.691], ["O", "1a", 0.3508, 0.2209, 0.3452], ["O", "1a", 0.4657, 0.6452, 0.3725], ["O", "1a", 0.4893, 0.3127, 0.0283], ["O", "1a", 0.6051, 0.9645, 0.7715], ["O", "1a", 0.6492, 0.6214, 0.8821], ["O", "1a", 0.7081, 0.046, 0.221], ["O", "1a", 0.8456, 0.3395, 0.5509]], "relaxed_in": "r²SCAN", "starting_structure": "a measured one from the Crystallography Open Database"}, "ground_state": {"method": "r²SCAN", "program": "dft", "energy_above_hull_meV_per_atom": 7, "band_gap_eV": 2.57, "band_gap_with_spin_orbit_eV": 2.56, "magnetic_order": "none"}, "notes_on_the_results": {"notes": ["With 2% less and more volume (steps of 0.02 in ln V), and the shape and atoms relaxed, the pressure changes by +0.45 and −0.39 GPa, which is a bulk modulus of 21.0 GPa. Each 1% of volume changes a by 0.58%, b by 0.26% and c by 0.20%, and the angles too.", "The r²SCAN gap changes by −2 meV when squeezed and by +1 meV when stretched, so dE/d ln V is 0.08 eV and dE/dP is −3.8 meV per GPa.", "The least direct gap changes by +3 meV when squeezed and by −4 meV when stretched, so its dE/d ln V is −0.17 eV and its dE/dP is 8.2 meV per GPa.", "A slope of under 1 eV in the volume is within the method's error, so even its sign is unsure.", "The remaining notes are on the crystal's structure and ground state.", "The crystal lies 7 meV per atom above another structure of this formula, a measured one (COD 4336341) in space group P2_1/c."]}, "run_times": {"this_property": ["r²SCAN relaxation in a fixed cell, 11 runs (18 atoms, 140 k-points): from 29 s (3 steps) to 2.4 min (8 steps) on 16 vCPUs, summing to 13 min.", "r²SCAN single point with band energies, 3 runs (18 atoms): from 17 s (48 k-points, bands at 70 k-points) to 25 s (36 k-points, bands at 78 k-points) on 16 vCPUs (Intel Xeon), summing to 66 s.", "Together these used 3.8 vCPU-hours."]}}